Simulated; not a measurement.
{"formula": "Ba2PdAs2", "space_group": "C2/m", "property": "electric field gradients and quadrupole couplings", "method": {"name": "r²SCAN+rVV10", "program": "dft", "known_error": "In our tests on 74 crystals, 83 quadrupole couplings of various elements lay typically 10% from the measured ones, and within 25% four times in five, though small ones can be far off."}, "notes": ["The gradients are for atoms at rest. Vzz is the tensor's principal value of largest size. A coupling is the size of eQVzz/h, for the isotope's tabulated quadrupole moment Q (Stone, IAEA, INDC(NDS)-0833, 2021). A site's number counts its element's sites in the structure's order."], "caution": "Some of these results are doubtful; see the notes after them.", "values": {"sites": {"Ba1": {"Vzz_1e21_V_per_m2": -9.34, "asymmetry": 0.21, "isotope": "137Ba", "quadrupole_coupling_size_MHz": 53.3, "highest_NQR_line_MHz": 26.8}, "Ba2": {"Vzz_1e21_V_per_m2": -7.08, "asymmetry": 0.82, "isotope": "137Ba", "quadrupole_coupling_size_MHz": 40.4, "highest_NQR_line_MHz": 22.3}, "Pd": {"Vzz_1e21_V_per_m2": null}, "As1": {"Vzz_1e21_V_per_m2": 18.8, "asymmetry": 0.78, "Vzz_axis": "towards a neighbouring As", "isotope": "75As", "quadrupole_coupling_size_MHz": 141, "highest_NQR_line_MHz": 77.4}, "As2": {"Vzz_1e21_V_per_m2": -7.25, "asymmetry": 0.83, "Vzz_axis": "at 79° to its shortest bond (to Pd)", "isotope": "75As", "quadrupole_coupling_size_MHz": 54.5, "highest_NQR_line_MHz": 30.2}}}, "structure": {"cell": {"a": 12.062, "b": 4.306, "c": 11.644, "beta": 109.15}, "sites": [["Ba", "4i", 0.0838, 0, 0.4012], ["Ba", "4i", 0.3031, 0, 0.8611], ["Pd", "4i", 0.4274, 0, 0.1818], ["As", "4i", 0.0395, 0, 0.9119], ["As", "4i", 0.3453, 0, 0.3532]], "relaxed_in": "r²SCAN+rVV10", "starting_structure": "a calculated one from the Alexandria database"}, "ground_state": {"method": "r²SCAN+rVV10", "program": "dft", "energy_above_hull_meV_per_atom": 32, "magnetic_order": "none"}, "notes_on_the_results": {"notes": ["In 10²¹ V/m², Vzz comes out as −10.1 (asymmetry 0.98) at Pd. That isn't given as a value, since it's what is left of large parts that cancel, on which our codes have disagreed.", "By Löwdin's projections, As1's p orbital along the axis of Vzz holds 1.00 electrons, and the two across it 1.32 each on average; As2's p orbital along the axis of Vzz holds 1.35 electrons, and the two across it 1.27 each on average. These counts move charge from anions to cations, so they compare only between sites with like neighbours, and to about 0.03 electron. In our tests such counts followed large changes of a gradient, but not always those of about 10%.", "At Ba1 and Ba2, a coarser mesh of k-points may change the gradient by up to a quarter, or by 0.04 × 10²¹ V/m² where it is small.", "Where the asymmetry is near 1, Vzz's sign and axis say little."]}, "run_times": {"this_property": ["r²SCAN+rVV10 single point with electric field gradients, 2 runs (10 atoms): 26 s (675 k-points) and 43 s (1,440 k-points) on 16 vCPUs (AMD EPYC).", "r²SCAN+rVV10 single point (10 atoms, 288 k-points): 19 s on 16 vCPUs (AMD EPYC).", "Together these used 23 vCPU-minutes."]}}